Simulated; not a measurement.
{"formula": "EuNi6S8", "space_group": "R-3", "property": "Bader charges", "method": {"name": "r²SCAN, with Bader's analysis of the density", "program": "our DFT code", "known_error": "In our tests on over 100 crystals, our DFT code's and VASP's mean charges of an element differed by 0.01 e in the median, and by about 0.3 e at most, in perchlorates, where our DFT code's match a calculation with all the electrons."}, "notes": ["A Bader charge is not an oxidation state: in a salt it's usually smaller, and in an alloy it also counts how the atoms share the space.", "Our own script averages the atoms' charges, and gives any maximum of the density on a bond between two like atoms of a non-metal or metalloid to those atoms.", "Electrons between the atoms, as in an electride, count as an atom's unless the density has a maximum there.", "The remaining notes are on the crystal's structure and ground state.", "r²SCAN can make the volume of a compound of divalent Eu 5% too small.", "r²SCAN can choose the wrong magnetic order in a metal."], "caution": "The crystal's structure or ground state is in some doubt; see the notes after the results.", "structure": {"cell": {"a": 8.861, "c": 10.948}, "sites": [["Eu", "3a", 0, 0, 0], ["Ni", "18f", 0.0223, 0.1977, 0.3915], ["S", "6c", 0, 0, 0.2594], ["S", "18f", 0.0266, 0.4012, 0.2465]], "relaxed_in": "r²SCAN", "starting_structure": "a calculated one from the Materials Project"}, "values": {"mean_charges_e": {"Eu": 1.63, "Ni": 0.63, "S": -0.68}, "mean_basin_volumes_Å3": {"Eu": 19.7, "Ni": 10.2, "S": 20.9}}, "ground_state": {"method": "r²SCAN", "program": "our DFT code", "energy_above_hull_meV_per_atom": 92, "magnetic_order": "ferromagnetic"}, "notes_on_the_results": {"notes": ["The remaining notes are on the crystal's structure and ground state.", "r²SCAN puts europium's filled 4f states too high, which often closes a gap, and then makes its magnetic order unreliable. In that functional the crystal's electrons nearly fill whole bands, so the real one may well be a semiconductor."]}, "run_times": {"this_property": ["Our DFT code, r²SCAN single point with Bader charges (15 atoms, 432 k-points, spin-polarised): 74 s on 16 vCPUs (AMD EPYC)."]}}